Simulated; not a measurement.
{"step": "MoF5* + Si* → MoF4* + SiF*", "covered_by": "Si*, 21 in the cell, or 16.9 a nm²", "face": "tetragonal MoSi₂(112)", "about": "Part of a network of reactions for the thermal atomic layer deposition of MoSi2 on itself. The slab was cut from the crystal at rev-vdW-DF2's lattice (a = 3.215, c = 7.867 Å), and is 8.3 Å thick, with its lowest 57% of atoms held and Si outermost. In rev-vdW-DF2 it had the lowest surface energy of 19 endings of 9 low-index faces that aren't polar, each in its smallest cell, at chemical potentials midway between those of the film's equilibria with its two neighbouring solids. In rev-vdW-DF2's tests of this slab with Cl, CO and an adatom, a finer k-mesh than the energies' moved an energy of adsorption by up to 0.02 eV (1.8%), a wider cell (where the site was the same) by 0.03 eV (2.3%), and more held layers by 0.09 eV (7.4%), where the percentages are of those energies' mean size. Its outer atoms shift off their symmetric places, in patterns that lie within 0.02 eV a cell of one another. The film is taken to be this form of the crystal, though it may grow in another, or be amorphous.", "method": "Plane-wave PAW DFT in our DFT code. rev-vdW-DF2 made the structures and vibrations, from starts that learned potentials proposed, and r²SCAN+rVV10, optB88-vdW and RPBE are single points on those structures. optB88-vdW is close kin to rev-vdW-DF2, so their agreement shows little. RPBE has no dispersion, so it binds large fragments too weakly, to the slab and to each other. A star marks what is adsorbed. Energies are electronic, with no zero-point energy unless they say so. PET-MAD ran with D3 dispersion. The slab is Mo24Si60, with its lowest 48 atoms held, in a cell of 1.24 nm² by 27.5 Å, with a dipole correction. Its k-mesh is 2×2 shifted for structures and 3×3 for energies, which are extrapolated from a Gaussian smearing of 0.2 eV. Each energy had a search for lower electronic states. rev-vdW-DF2's also tested for a magnet, and the other methods have spin only where it found one. In a bond or a structure the slab's atoms are marked (s) and the layer's (l), and z is from the slab's highest atom under the layer alone. Atoms count as bonded within 1.22 times the sum of their covalent radii plus 0.1 Å, and hollows of different stacking aren't told apart. Wavenumbers are with the slab held still, so by the reduced mass the stretch of a bond to one of its atoms is too low, by up to about half where that atom is much the lighter. The layer is held still too, so the stretch of a heavy atom's bond to one of its light atoms can be several times too low. The layer serves as the surface. Its atoms stay near their places in the lowest arrangement found in which all touch the slab, and none of the slab's moves by over about 1.8 Å. Each energy is taken against that layer alone. Whatever the equation names is added to the whole layer. Whether such a layer would form, or last at a process's temperature, isn't tested here. Each reactant and product is at its lowest found, in a cell of its own with the whole layer.", "the_layer_alone_in_rev-vdW-DF2": {"copies_by_their_bonds": {"Si to 1 Si": 10, "Si to 1 Mo and 2 Si": 5, "Si to 1 Mo and 3 Si": 2, "no bond to the slab": 2, "Si to 1 Mo and 1 Si": 1, "Si to 1 Mo and 4 Si": 1}, "contacts_of_bonding_length_between_copies": {"Si–Si": 33}, "it_rebuilds_the_face": "It moves atoms of the slab by up to about 1.6 Å."}, "search": "The learned potential PET-MAD began 18 scans and 40 guesses with the bonds half made, and refined the lowest. DFT tried 1 of its lowest paths, and a lower one may exist. Moves between sites are taken to be faster than the step.", "known_errors": ["Against 15 barriers of small molecules on Ru, Rh, Ir and NiAl, derived from measurements (three are those of functionals that match molecular beams, one of them RPBE), the mean absolute error was 0.41 eV (46% of the mean size) in rev-vdW-DF2, 0.50 (55%) in r²SCAN+rVV10, 0.35 (39%) in optB88-vdW and 0.16 (18%) in RPBE. On average rev-vdW-DF2 put the 7 from the gas 0.56 eV (77%) too low, the 5 splittings on the surface 0.29 eV (31%) too low and the 3 recombinations 0.28 eV (22%) too high. In rev-vdW-DF2, 29 differences between them of over 0.2 eV (0.87 on average) were 58% off, and 86% had the right sign. So rev-vdW-DF2 missed our pass mark (0.2 eV and 25%, with differences under 50% off and 85% right in sign). RPBE met it. Trends between faces are barely tested. No measured case had a halogen, a precursor or a large ligand, or was on Mo or a silicide.", "In all 26 whole reactions that were checked against tabulated enthalpies (of metal halides, carbonyls and RuO₄), all four methods put the way from the gaseous precursor to the film too far uphill, by a mean 1.6 to 1.9 eV a molecule (47% to 57% of the mean size). Their spread doesn't show this error, and how it's shared among the steps is unknown.", "That check is of clean faces. Among spectators only two values were checked, water's binding among O on Ru and CO's barrier to burning among O on Rh (with 0.44 of a layer, against the measured 0.5), and the mean absolute error was 0.18 eV (20% of the mean size) in rev-vdW-DF2, 0.33 (37%) in r²SCAN+rVV10, 0.18 (21%) in optB88-vdW and 0.27 (30%) in RPBE. These are too few for a pass.", "A lower arrangement may exist. A fragment that is no step's reactant has seldom had such a start.", "Of 161 random states and tops on covered faces, a search twice as long from another seed found one lower by over 0.1 eV for 29 (18%), by 1.12 eV at most, and only a higher one for 25. It found one for 1 of the 2 that had none.", "In 14 random cases with no spin in the narrower cells, VASP's r²SCAN+rVV10 gave the saddles' heights over their two ends within 0.008 eV of this program's on average (1.0% of their mean size), and 0.04 eV at worst."], "outcome": "The top is a saddle that was converged on DFT's forces, with a negative curvature along its mode. DFT relaxations from its two sides gave the structures before and after it. Those could stop at 0.05 eV/Å, so either may be a shelf and no true minimum.", "top_above_the_reactants_eV": {"covered": {"rev-vdW-DF2": 0.58, "r²SCAN+rVV10": 0.45, "optB88-vdW": 0.58, "RPBE": 0.57, "range": "0.13 eV, 24% of their mean size (0.13 eV without RPBE)"}, "clean": {"r²SCAN+rVV10": 0.97, "optB88-vdW": 0.57, "RPBE": 0.65}}, "rise_of_the_top_from_the_clean_face_eV": {"r²SCAN+rVV10": 0.91, "optB88-vdW": 0.82, "RPBE": 0.88, "signs": "agree"}, "rates": {"about": "By transition-state theory, at kT/h over the highest in free energy of the top and the two sides, with no tunnelling, diffusion or count of equivalent paths. Where two fragments meet, a constant is per site, and is to be multiplied by both coverages. The adsorbate's atoms vibrate harmonically on a rigid slab, with imaginary modes and those under 50 cm⁻¹ raised to that, which understates the entropy of what is loosely bound. They leave out the layer's own vibrations and the entropy of its arrangements. The products apart have no energy here, so no rise to them is counted.", "°C": [200, 300, 400], "forward": {"rev-vdW-DF2_zero_point_change_to_the_top_eV": -0.02, "rev-vdW-DF2_prefactor_over_the_top_at_300_°C_per_s": "1.5e+12", "log10_rate_constant_per_s": {"rev-vdW-DF2": [6.2, 7.2, 8.0], "r²SCAN+rVV10": [7.6, 8.4, 9.0], "optB88-vdW": [6.1, 7.2, 8.0], "RPBE": [6.3, 7.3, 8.1], "range": [1.5, 1.2, 1.0], "range_without_RPBE": [1.5, 1.2, 1.0]}}}, "in_rev-vdW-DF2": {"apart": {"MoF5*": "Mo to 2 Si; F to 1 Si", "Si*": "Si to 3 Si"}, "along_the_path": {"before": {"eV_against_the_top_on_the_structures_mesh": -0.49, "parting_Mo1–F3_Å": 2.18, "forming_F3–Si7_Å": 4.02, "bonded": "Mo to 3 Si; F to 1 Si (×3); Si to 4 Si"}, "top": {"eV_against_the_top_on_the_structures_mesh": 0.0, "parting_Mo1–F3_Å": 3.2, "forming_F3–Si7_Å": 2.3, "bonded": "Mo to 2 Si; F to 1 Si (×2); Si to 3 Si"}, "after": {"eV_against_the_top_on_the_structures_mesh": -1.48, "parting_Mo1–F3_Å": 4.34, "forming_F3–Si7_Å": 1.62, "bonded": "Mo to 2 Si; F to 1 Si; Si to 3 Si"}}, "at_the_top": {"bonds_to_the_slab_Å": {"Mo1–Si(l)": [2.57, 2.59], "F3–Si(l)": [1.8], "F4–Si(l)": [1.81], "Si7–Si(l)": [2.3, 2.33, 2.42]}, "own_bonds_Å": {"Mo1–F2": 1.84, "Mo1–F4": 2.23, "Mo1–F5": 1.92, "Mo1–F6": 1.91}, "bader_charge_e": -1.66, "bader_charges_e": {"Mo1": 1.76, "F2": -0.56, "F3": -0.85, "F4": -0.82, "F5": -0.63, "F6": -0.64, "Si7": 0.08}, "work_function_eV": {"the_layer_alone": 4.62, "with_it": 5.09}, "moment_of_the_cell_μB": 1.01, "wavenumbers_cm-1": "159i 24 65 96 100 119 137 156 165 179 182 209 224 275 300 367 386 413 556 586 680", "structure_Å": "Mo1 0.00 0.00 4.07; F2 -0.92 -0.91 5.38; F3 0.34 -3.16 3.65; F4 -2.07 0.82 3.89; F5 1.84 -0.36 4.48; F6 0.52 1.83 4.04; Si7 0.08 -4.97 2.26; Si(l) -1.51 0.91 2.17; Si(l) 0.78 -1.87 2.48; Si(l) -0.43 -3.09 0.83; Si(l) -1.98 -5.97 2.02; Si(l) 1.98 -6.30 2.13"}}, "notes": ["The equation's Si* is a further atom on the whole layer, which is often bound more weakly than the layer's own, and its coverage isn't the layer's. Handing the same piece to the layer's own atoms is another step, the plain splitting."], "doubts": ["Some of these results are doubtful; see the notes after them."], "notes_on_the_results": {"doubts": ["MoF5* moves distant atoms of the slab or the layer by up to 0.58 Å, so its energy may include a change of the face itself.", "In rev-vdW-DF2 3 of 5 starts of MoF5* didn't stay as they were. The lowest of those became MoF4* + F*, 0.78 eV below the given state, which may be short-lived.", "In MoF5* one Mo–F bond is 2.48 Å, against another's 1.88, so that ligand has nearly left.", "Si* moves distant atoms of the slab or the layer by up to 0.55 Å, so its energy may include a change of the face itself.", "The top moves distant atoms of the slab or the layer by up to 0.54 Å, so its energy may include a change of the face itself."]}, "run_times": ["a search for a fragment's layers with the learned potential PET-MAD (113 atoms): 2,237 s on 16 vCPUs (AMD EPYC).", "anneals by molecular dynamics, and relaxations with a learned potential, and not DFT (105 atoms): 147 s on one shared H100.", "relaxations with a learned potential, and not DFT (105 atoms): 1 s on one shared H100.", "rev-vdW-DF2 relaxation of a slab in our DFT code, 5 runs (105 atoms): 83 to 155 s each on 16 vCPUs (AMD EPYC, Intel Xeon).", "rev-vdW-DF2 single point on a slab in our DFT code, with a search for lower electronic states, 5 runs (105 atoms): 18 to 600 s each on 16 vCPUs (AMD EPYC, Intel Xeon).", "a search for a fragment's poses with the learned potential PET-MAD (111 atoms): 1,386 s on 16 vCPUs (Intel Xeon).", "a search for a step's saddles with the learned potential PET-MAD, 2 runs (112 atoms): 1,511 to 3,436 s each on 16 vCPUs (Intel Xeon).", "rev-vdW-DF2 search for a saddle and its ends in our DFT code, with the learned potential PET-MAD choosing the steps (112 atoms): 1,396 s on 16 vCPUs (AMD EPYC).", "r²SCAN+rVV10 single point on a slab in our DFT code, with a search for lower electronic states, 2 runs (105 atoms): 106 to 304 s each on 16 vCPUs (AMD EPYC, Intel Xeon).", "optB88-vdW single point on a slab in our DFT code, with a search for lower electronic states, 2 runs (105 atoms): 37 to 64 s each on 16 vCPUs (AMD EPYC).", "RPBE single point on a slab in our DFT code, with a search for lower electronic states, 2 runs (105 atoms): 32 to 45 s each on 16 vCPUs (AMD EPYC, Intel Xeon).", "rev-vdW-DF2 single point on a slab in our DFT code, with a search for lower electronic states (112 atoms): 227 s on 32 vCPUs (AMD EPYC).", "r²SCAN+rVV10 single point on a slab in our DFT code, with a search for lower electronic states (112 atoms): 253 s on 32 vCPUs (AMD EPYC).", "optB88-vdW single point on a slab in our DFT code, with a search for lower electronic states (112 atoms): 226 s on 32 vCPUs (Intel Xeon).", "RPBE single point on a slab in our DFT code, with a search for lower electronic states (112 atoms): 125 s on 32 vCPUs (AMD EPYC).", "rev-vdW-DF2 force constants of an adsorbate by finite differences in our DFT code, 2 runs (112 atoms): 526 to 1,089 s each on 16 vCPUs (AMD EPYC, Intel Xeon)."]}